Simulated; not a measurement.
{"formula": "La2CuGa", "space_group": "Pmmn", "property": "plasma frequency and Fermi velocity", "method": {"name": "r²SCAN", "program": "The DFT code and BoltzTraP2 26.3.1", "known_error": "In our tests on 28 metals, its plasma frequencies missed the measured ones by 13% in the median and were mostly too high, most of all in the magnets Fe and FeSn, at 1.7 and 2.6 times the measured."}, "notes": ["BoltzTraP2 interpolated the bands from 3267 irreducible k-points. The sums over the Fermi surface are at 300 K, without spin–orbit coupling. The plasma frequency is Drude's, unscreened. All electrons are taken to have one mean free path λ, which isn't calculated. Correlations that make electrons heavier are left out."], "caution": "The crystal's structure or ground state is in some doubt; see the notes after the results.", "structure": {"origin_choice": 2, "cell": {"a": 4.725, "b": 7.572, "c": 5.557}, "sites": [["La", "4e", 0.25, 0.5179, 0.2092], ["Cu", "2a", 0.25, 0.25, 0.6093], ["Ga", "2b", 0.25, 0.75, 0.6819]], "relaxed_in": "r²SCAN", "starting_structure": "a calculated one from the Alexandria database"}, "values": {"plasma_frequency_eV": 2.27, "rms_fermi_velocity_1e5_m_per_s": 2.93, "resistivity_times_mean_free_path_1e-16_ohm_m2": 31.1, "lowest_plasma_frequency_eV": 2.11, "highest_plasma_frequency_eV": 2.48, "resistivity_times_mean_free_path_along_best_axis_1e-16_ohm_m2": 28.4, "resistivity_times_mean_free_path_along_worst_axis_1e-16_ohm_m2": 32.9}, "ground_state": {"method": "r²SCAN", "program": "dft", "energy_above_hull_meV_per_atom": 42, "magnetic_order": "none"}, "notes_on_the_results": {"notes": ["The plasma frequency is 2.48 eV along b, 2.21 along c and 2.11 along a, with a root mean square of 2.27. On their own k-mesh, these sums have 0.57 states per eV and atom at the Fermi level.", "The resistivity times λ is 28.4 × 10⁻¹⁶ Ω m² along b, 32.5 along a and 32.9 along c, with a harmonic mean of 31.1.", "The remaining notes are on the crystal's structure and ground state.", "Learned potentials relaxed some other structures of this formula and put them higher, and DFT didn't calculate them, so one may still be lower."]}, "run_times": {"this_property": ["r²SCAN single point with band energies (8 atoms, 240 k-points, bands at 80 k-points): 30 s on 4 vCPUs (AMD EPYC).", "r²SCAN single point with band energies, 9 runs (8 atoms, 240 k-points): from 11 s (bands at 192 k-points) to 42 s (bands at 1,634 k-points) on 16 vCPUs (AMD EPYC), summing to 3.5 min.", "BoltzTraP2, band interpolation and Boltzmann transport, 4 runs (8 atoms, 5 bands): from 4 s (80 irreducible k-points) to 12 s (1,232 irreducible k-points) on 4 vCPUs (AMD EPYC), summing to 24 s.", "BoltzTraP2, band interpolation and Boltzmann transport (8 atoms, 5 bands, 3,267 irreducible k-points): 32 s on 32 vCPUs (Intel Xeon).", "Together these used 77 vCPU-minutes."]}}